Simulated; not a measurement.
{"formula": "MgSeO4", "space_group": "Cmcm", "property": "point defect", "of": {"defect": "Cr on Mg's site"}, "method": {"name": "HSE06 supercell at one k-point, with the atoms held where r²SCAN left them after a search in PBEsol, and corrected for its size", "program": "VASP 6.6.1, with our DFT code for the band gap and the permittivities, and pydefect 0.10.1 for the correction", "known_error": "Twelve levels of V to Ni in five semiconductors, none an oxide or halide, lay 0.2 eV too near the valence band on average and up to 0.75."}, "notes": ["Charges from +4 to −4 were calculated, in a supercell of 96 atoms whose images lie 10.9 Å apart. There, at one mean-value k-point, away from Γ, VASP relaxed 58 defect structures with PBEsol, and then, with r²SCAN, the best at each charge that the defect held. A relaxation stops, often at its first step in the second functional, once it is predicted to gain under 4 meV more in the first or 8 meV in the second, and that gain is counted. One that runs out of steps may have up to 50 meV left. The size correction (after Kumagai and Oba) uses a static permittivity of 5.5 to 9.4 by axis.", "Only the nearest neighbours are listed, so longer bonds may be left out.", "The remaining notes are on the crystal's structure and ground state.", "The gap in r²SCAN is typically 20 to 30% too narrow, by our tests."], "caution": "Some of these results are doubtful; see the notes after them.", "structure": {"cell": {"a": 5.441, "b": 8.197, "c": 6.504}, "sites": [["Mg", "4a", 0, 0, 0], ["Se", "4c", 0, 0.3517, 0.25], ["O", "8f", 0, 0.2444, 0.0406], ["O", "8g", 0.2472, 0.4717, 0.25]], "relaxed_in": "r²SCAN", "starting_structure": "a calculated one from the Materials Project"}, "values": {"host_band_gap_eV": 5.34, "stable_charges": [1, 0, -1, -4], "transition_levels": [{"charges": "+1/0", "above_valence_band_eV": 3.43, "below_conduction_band_eV": 1.91}, {"charges": "0/-1", "above_valence_band_eV": 4.66, "below_conduction_band_eV": 0.69}, {"charges": "-1/-4", "above_valence_band_eV": 5.25, "below_conduction_band_eV": 0.09}]}, "ground_state": {"method": "r²SCAN", "program": "our DFT code", "energy_above_hull_meV_per_atom": 0, "magnetic_order": "none"}, "notes_on_the_results": {"notes": ["VASP then ran HSE06 on eight of the defect's structures and on the perfect cell, with the atoms held. Those are the states that were stable in r²SCAN or might become so, with any other spin that lay lowest in PBEsol but that neither of the two could hold, and the hybrid hasn't tested any other charge. The valence-band top is the perfect cell's highest level, moved by r²SCAN's step from its k-point to the true top, and the gap of 5.3 eV is HSE06's by our DFT code.", "As the Fermi level rises through the gap, the defect's charge goes from +1 to 0, then −1, then −4. (+1/0) lies 3.43 eV above the valence-band top and 1.91 eV below the conduction-band bottom. (0/−1) lies 4.66 eV above the valence-band top and 0.69 eV below the conduction-band bottom. (−1/−4) lies 5.25 eV above the valence-band top and 0.09 eV below the conduction-band bottom. It takes more than one electron at once (negative U), and there the charge −2 lies 0.33 eV higher and −3 lies 0.56 eV higher.", "Counting from the valence-band top, the study from r²SCAN's energies, in the same gap, has (+2/+1) at 0.40 eV; (+1/0) at 3.80 eV; (0/−1) at 3.99 eV; (−1/−2) at 4.12 eV; (−2/−4) at 4.99 eV.", "At a charge of +1, with three unpaired electrons and 97% of the atoms' spin on one Cr, it has 6 O at 1.96 to 2.04 Å, where Mg had 6 O at 2.02 to 2.14 Å. At a charge of 0, with four unpaired electrons and 97% of the atoms' spin on one Cr, it has 6 O at 2.01 to 2.23 Å, where Mg had 6 O at 2.02 to 2.14 Å. At a charge of −1, with three unpaired electrons and 95% of the atoms' spin on one Cr, it has 6 O at 1.88 to 2.11 Å, where Mg had 6 O at 2.02 to 2.14 Å, and lies 0.3 Å off the site, and one O atom has moved 1.2 Å off its site. At a charge of −4, it has 4 O at 1.61 to 1.68 Å, where Mg had 6 O at 2.02 to 2.14 Å (of which 2 O are now 2.96 Å away), and lies 0.4 Å off the site, and 4 O atoms have moved 0.9 to 1.1 Å off their sites.", "At a charge of −2, HSE06 leaves a force of 1.4 eV/Å, net of any in the perfect cell, on an atom of a localised state that misses being stable by 0.33 eV, so that state might gain up to some tenths of an eV by relaxing.", "At a charge of +4, +2 and 0 at least one starting structure didn't settle, or rearranged the whole cell, and is left out. Where Cr has a partly filled d or f shell, its levels are less sure, since its structures and spins come from semilocal functionals, and a hybrid too can misplace such a shell. That near the conduction-band bottom, and at so high a charge, (−1/−4) may not lie in the gap at all, given the error of the correction for the cell's size.", "These further numbers aren't settled. A state at a charge of +4 isn't counted, since a carrier is held only weakly or loosely, and a distortion that wasn't calculated might trap it. If it is counted, then by HSE06's own states, at +4, +2, +1, 0, −1, −2, −3 and −4, the uncounted state at a charge of +4 misses being stable by 1.20 eV. The energy of so spread a hole depends on the cell. At its one k-point, the perfect crystal's highest filled level lies 0.08 eV below the valence-band top, and the hole gains up to 0.11 eV by exchange with itself.", "In r²SCAN another spin lay about as low at a charge of 0. The hybrid may not have been run with that spin, so such a charge may be more stable than it seems here.", "In the study in r²SCAN, the last electron at a charge of −4 is bound hardly more deeply, if at all, than one that traps itself in the perfect crystal, which gains 0.80 eV with its self-interaction avoided. So it may belong or pass to the host, and that charge may not be stable. HSE06 often makes so wide a gap too narrow, by a few tenths of an eV or, in the widest, by over 2 eV, so levels may lie further from one edge or both than is given, and one just inside the true gap may be missed."]}, "run_times": {"this_property": ["Our DFT code, r²SCAN single point (12 atoms, 60 k-points): 7 s on 4 vCPUs (AMD EPYC).", "Our DFT code, HSE06 single point with band energies (12 atoms, 45 k-points, bands at 2 k-points): 25 s on 16 vCPUs (AMD EPYC).", "Our DFT code, r²SCAN single point with band energies (12 atoms, 180 k-points, bands at 4 k-points): 11 s on 4 vCPUs (AMD EPYC).", "Our DFT code, r²SCAN DFPT Γ-point phonons, permittivity and Born charges with their ground state (12 atoms, 60 k-points, further k-points of its own for the field's response): 22 s on 16 vCPUs (AMD EPYC).", "pydefect, finite-size charge corrections, 61 runs: 2 to 5 s each on 4 vCPUs (AMD EPYC), summing to 2.7 min.", "Its runs, timed or not, include those on the perfect crystal, and the semilocal search for the defect's structures."]}}